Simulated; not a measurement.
{"formula": "CH6Br3MnP", "space_group": "P1", "property": "electric field gradients and quadrupole couplings", "method": {"name": "r²SCAN+rVV10", "program": "dft", "known_error": "In our tests on 74 crystals, none a known magnet or with a U, 83 quadrupole couplings lay typically 10% from the measured ones, but small ones can be far off, and in four salts with nearly degenerate d orbitals Fe's Mössbauer splittings were mostly 1.6 to 3 times too large."}, "notes": ["The gradients are for atoms at rest. Vzz is the tensor's principal value of largest size. A coupling is the size of eQVzz/h, for the isotope's tabulated quadrupole moment Q (Stone, IAEA, INDC(NDS)-0833, 2021). A site's number counts its element's sites in the structure's order.", "The gradients are those of the magnetic state, whose order, uneven filling of the orbitals or slight distortion can give a site a gradient or an asymmetry that the structure's symmetry forbids. Where it makes a site's atoms differ, the largest is given. An NQR line leaves out the hyperfine field of that order, which would split it.", "Our tests had no ²H. Where water or a CH₃, NH₃ or NH₄ group turns, a measured coupling is an average, and can be far smaller.", "The remaining notes are on the crystal's structure and ground state.", "Without a U, the gap in r²SCAN+rVV10 of a compound with moments on an open d shell can be several times too narrow.", "r²SCAN+rVV10 can choose the wrong magnetic order, or give one to a crystal that really has none."], "caution": "Some of these results are doubtful; see the notes after them.", "structure": {"cell": {"a": 6.492, "b": 7.801, "c": 15.374, "alpha": 90.75, "beta": 85.93, "gamma": 87.45}, "sites": [["Mn", "1a", 0, 0, 0], ["Mn", "1a", 0.1252, 0.4983, 0.4997], ["Mn", "1a", 0.5002, 0.9973, 0.0007], ["Mn", "1a", 0.6274, 0.4961, 0.4999], ["C", "1a", 0.2533, 0.4796, 0.8795], ["C", "1a", 0.4301, 0.0167, 0.37], ["C", "1a", 0.7901, 0.0854, 0.7355], ["C", "1a", 0.9085, 0.5544, 0.2276], ["P", "1a", 0.2766, 0.9572, 0.2843], ["P", "1a", 0.3009, 0.5751, 0.7763], ["P", "1a", 0.7778, 0.4899, 0.1354], ["P", "1a", 0.8283, -0.0074, 0.6287], ["H", "1a", 0.1093, 0.4124, 0.8802], ["H", "1a", 0.1394, 0.6902, 0.7586], ["H", "1a", 0.3517, 0.8041, 0.2435], ["H", "1a", 0.2648, 0.0821, 0.2194], ["H", "1a", 0.2417, 0.5793, 0.9303], ["H", "1a", 0.3221, 0.45, 0.7092], ["H", "1a", 0.4252, 0.9172, 0.4192], ["H", "1a", 0.3682, 0.1382, 0.3987], ["H", "1a", 0.3806, 0.3885, 0.8908], ["H", "1a", 0.4832, 0.6644, 0.7732], ["H", "1a", 0.5886, 1.0306, 0.3435], ["H", "1a", 0.5808, 0.5719, 0.1357], ["H", "1a", 0.6574, 0.8994, 0.6092], ["H", "1a", 0.6528, 0.1714, 0.739], ["H", "1a", 0.8238, 0.513, 0.2868], ["H", "1a", 0.7496, 0.3126, 0.1361], ["H", "1a", 0.7698, 0.9836, 0.783], ["H", "1a", 0.8603, 0.1155, 0.5637], ["H", "1a", 0.9151, 0.6935, 0.2278], ["H", "1a", 0.9244, 0.1569, 0.7496], ["H", "1a", 0.8831, 0.5332, 0.057], ["H", "1a", 1.064, 0.4945, 0.2227], ["H", "1a", 1.0026, 0.8794, 0.6232], ["H", "1a", 1.0744, -0.0713, 0.3174], ["Br", "1a", 0.2259, 0.2362, 0.0762], ["Br", "1a", 0.2726, 0.0032, 0.8623], ["Br", "1a", 0.2487, 0.7655, 0.0702], ["Br", "1a", 0.3525, 0.7316, 0.5748], ["Br", "1a", 0.3997, 0.508, 0.3614], ["Br", "1a", 0.3775, 0.2606, 0.57], ["Br", "1a", 0.7447, 0.2418, 0.9446], ["Br", "1a", 0.7274, -0.0191, 0.1442], ["Br", "1a", 0.7736, 0.7658, 0.9254], ["Br", "1a", 0.8523, 0.4962, 0.6411], ["Br", "1a", 0.8733, 0.7457, 0.4429], ["Br", "1a", 0.9048, 0.2711, 0.4217]], "relaxed_in": "r²SCAN+rVV10", "starting_structure": "a calculated one from the Alexandria database"}, "values": {"sites": {"Mn1": {"Vzz_1e21_V_per_m2": -0.78, "asymmetry": 0.56, "isotope": "55Mn", "quadrupole_coupling_size_MHz": 6.24, "highest_NQR_line_MHz": 1.78}, "Mn2": {"Vzz_1e21_V_per_m2": 0.29, "asymmetry": 0.81, "isotope": "55Mn", "quadrupole_coupling_size_MHz": 2.33, "highest_NQR_line_MHz": 0.637}, "Mn3": {"Vzz_1e21_V_per_m2": -0.74, "asymmetry": 0.85, "isotope": "55Mn", "quadrupole_coupling_size_MHz": 5.88, "highest_NQR_line_MHz": 1.59}, "Mn4": {"Vzz_1e21_V_per_m2": 0.25, "asymmetry": 0.98, "isotope": "55Mn", "quadrupole_coupling_size_MHz": 1.97, "highest_NQR_line_MHz": 0.524}, "C1": {"Vzz_1e21_V_per_m2": 1.79, "asymmetry": 0.2}, "C2": {"Vzz_1e21_V_per_m2": 1.92, "asymmetry": 0.12}, "C3": {"Vzz_1e21_V_per_m2": 1.62, "asymmetry": 0.11}, "C4": {"Vzz_1e21_V_per_m2": 1.82, "asymmetry": 0.13}, "P1": {"Vzz_1e21_V_per_m2": -0.87, "asymmetry": 0.76}, "P2": {"Vzz_1e21_V_per_m2": -1.08, "asymmetry": 0.77}, "P3": {"Vzz_1e21_V_per_m2": 0.96, "asymmetry": 0.16}, "P4": {"Vzz_1e21_V_per_m2": -0.59, "asymmetry": 0.71}, "H1": {"Vzz_1e21_V_per_m2": 2.74, "asymmetry": 0.03, "isotope": "2H", "quadrupole_coupling_size_MHz": 0.189, "highest_NQR_line_MHz": 0.143}, "H2": {"Vzz_1e21_V_per_m2": 1.78, "asymmetry": 0.02, "isotope": "2H", "quadrupole_coupling_size_MHz": 0.123, "highest_NQR_line_MHz": 0.093}, "H3": {"Vzz_1e21_V_per_m2": 1.77, "asymmetry": 0.03, "isotope": "2H", "quadrupole_coupling_size_MHz": 0.122, "highest_NQR_line_MHz": 0.093}, "H4": {"Vzz_1e21_V_per_m2": 1.53, "asymmetry": 0.01, "isotope": "2H", "quadrupole_coupling_size_MHz": 0.106, "highest_NQR_line_MHz": 0.08}, "H5": {"Vzz_1e21_V_per_m2": 2.69, "asymmetry": 0.02, "isotope": "2H", "quadrupole_coupling_size_MHz": 0.186, "highest_NQR_line_MHz": 0.14}, "H6": {"Vzz_1e21_V_per_m2": 1.55, "asymmetry": 0.01, "isotope": "2H", "quadrupole_coupling_size_MHz": 0.107, "highest_NQR_line_MHz": 0.08}, "H7": {"Vzz_1e21_V_per_m2": 2.72, "asymmetry": 0.03, "isotope": "2H", "quadrupole_coupling_size_MHz": 0.188, "highest_NQR_line_MHz": 0.142}, "H8": {"Vzz_1e21_V_per_m2": 2.75, "asymmetry": 0.03, "isotope": "2H", "quadrupole_coupling_size_MHz": 0.19, "highest_NQR_line_MHz": 0.144}, "H9": {"Vzz_1e21_V_per_m2": 2.73, "asymmetry": 0.03, "isotope": "2H", "quadrupole_coupling_size_MHz": 0.189, "highest_NQR_line_MHz": 0.143}, "H10": {"Vzz_1e21_V_per_m2": 1.73, "asymmetry": 0.02, "isotope": "2H", "quadrupole_coupling_size_MHz": 0.119, "highest_NQR_line_MHz": 0.09}, "H11": {"Vzz_1e21_V_per_m2": 2.79, "asymmetry": 0.02, "isotope": "2H", "quadrupole_coupling_size_MHz": 0.193, "highest_NQR_line_MHz": 0.146}, "H12": {"Vzz_1e21_V_per_m2": 1.66, "asymmetry": 0.02, "isotope": "2H", "quadrupole_coupling_size_MHz": 0.114, "highest_NQR_line_MHz": 0.086}, "H13": {"Vzz_1e21_V_per_m2": 1.62, "asymmetry": 0.01, "isotope": "2H", "quadrupole_coupling_size_MHz": 0.112, "highest_NQR_line_MHz": 0.085}, "H14": {"Vzz_1e21_V_per_m2": 2.83, "asymmetry": 0.02, "isotope": "2H", "quadrupole_coupling_size_MHz": 0.196, "highest_NQR_line_MHz": 0.148}, "H15": {"Vzz_1e21_V_per_m2": 2.75, "asymmetry": 0.03, "isotope": "2H", "quadrupole_coupling_size_MHz": 0.19, "highest_NQR_line_MHz": 0.144}, "H16": {"Vzz_1e21_V_per_m2": 1.58, "asymmetry": 0.0, "isotope": "2H", "quadrupole_coupling_size_MHz": 0.11, "highest_NQR_line_MHz": 0.082}, "H17": {"Vzz_1e21_V_per_m2": 2.69, "asymmetry": 0.02, "isotope": "2H", "quadrupole_coupling_size_MHz": 0.186, "highest_NQR_line_MHz": 0.14}, "H18": {"Vzz_1e21_V_per_m2": 1.57, "asymmetry": 0.0, "isotope": "2H", "quadrupole_coupling_size_MHz": 0.109, "highest_NQR_line_MHz": 0.081}, "H19": {"Vzz_1e21_V_per_m2": 2.8, "asymmetry": 0.03, "isotope": "2H", "quadrupole_coupling_size_MHz": 0.194, "highest_NQR_line_MHz": 0.147}, "H20": {"Vzz_1e21_V_per_m2": 2.81, "asymmetry": 0.03, "isotope": "2H", "quadrupole_coupling_size_MHz": 0.194, "highest_NQR_line_MHz": 0.147}, "H21": {"Vzz_1e21_V_per_m2": 1.7, "asymmetry": 0.01, "isotope": "2H", "quadrupole_coupling_size_MHz": 0.118, "highest_NQR_line_MHz": 0.089}, "H22": {"Vzz_1e21_V_per_m2": 2.78, "asymmetry": 0.02, "isotope": "2H", "quadrupole_coupling_size_MHz": 0.192, "highest_NQR_line_MHz": 0.145}, "H23": {"Vzz_1e21_V_per_m2": 1.64, "asymmetry": 0.02, "isotope": "2H", "quadrupole_coupling_size_MHz": 0.113, "highest_NQR_line_MHz": 0.086}, "H24": {"Vzz_1e21_V_per_m2": 1.66, "asymmetry": 0.02, "isotope": "2H", "quadrupole_coupling_size_MHz": 0.114, "highest_NQR_line_MHz": 0.086}, "Br1": {"Vzz_1e21_V_per_m2": -13.0, "asymmetry": 0.64, "Vzz_axis": "at 13° to the line to its nearest atom, an H", "isotope": "79Br", "quadrupole_coupling_size_MHz": 96.8, "highest_NQR_line_MHz": 51.6}, "Br2": {"Vzz_1e21_V_per_m2": -12.6, "asymmetry": 0.8, "Vzz_axis": "along b", "isotope": "79Br", "quadrupole_coupling_size_MHz": 94.1, "highest_NQR_line_MHz": 51.8}, "Br3": {"Vzz_1e21_V_per_m2": -13.1, "asymmetry": 0.61, "Vzz_axis": "towards a neighbouring H", "isotope": "79Br", "quadrupole_coupling_size_MHz": 97.7, "highest_NQR_line_MHz": 51.8}, "Br4": {"Vzz_1e21_V_per_m2": -12.0, "asymmetry": 0.58, "Vzz_axis": "at 84° to the line to its nearest atom, an H", "isotope": "79Br", "quadrupole_coupling_size_MHz": 89.7, "highest_NQR_line_MHz": 47.3}, "Br5": {"Vzz_1e21_V_per_m2": -13.3, "asymmetry": 0.82, "Vzz_axis": "at 88° to its shortest bond (to Mn)", "isotope": "79Br", "quadrupole_coupling_size_MHz": 98.9, "highest_NQR_line_MHz": 54.7}, "Br6": {"Vzz_1e21_V_per_m2": -13.4, "asymmetry": 0.58, "Vzz_axis": "towards a neighbouring H", "isotope": "79Br", "quadrupole_coupling_size_MHz": 100.0, "highest_NQR_line_MHz": 52.7}, "Br7": {"Vzz_1e21_V_per_m2": -14.1, "asymmetry": 0.58, "Vzz_axis": "at 89° to its shortest bond (to Mn)", "isotope": "79Br", "quadrupole_coupling_size_MHz": 106, "highest_NQR_line_MHz": 55.6}, "Br8": {"Vzz_1e21_V_per_m2": -10.3, "asymmetry": 0.95, "Vzz_axis": "towards a neighbouring H", "isotope": "79Br", "quadrupole_coupling_size_MHz": 76.9, "highest_NQR_line_MHz": 43.8}, "Br9": {"Vzz_1e21_V_per_m2": -12.8, "asymmetry": 0.69, "Vzz_axis": "towards a neighbouring H", "isotope": "79Br", "quadrupole_coupling_size_MHz": 95.7, "highest_NQR_line_MHz": 51.5}, "Br10": {"Vzz_1e21_V_per_m2": -12.8, "asymmetry": 0.72, "Vzz_axis": "at 86° to its shortest bond (to Mn)", "isotope": "79Br", "quadrupole_coupling_size_MHz": 95.7, "highest_NQR_line_MHz": 51.8}, "Br11": {"Vzz_1e21_V_per_m2": -12.2, "asymmetry": 0.76, "Vzz_axis": "at 88° to its shortest bond (to Mn)", "isotope": "79Br", "quadrupole_coupling_size_MHz": 91.4, "highest_NQR_line_MHz": 49.9}, "Br12": {"Vzz_1e21_V_per_m2": -12.8, "asymmetry": 0.78, "Vzz_axis": "towards a neighbouring H", "isotope": "79Br", "quadrupole_coupling_size_MHz": 95.7, "highest_NQR_line_MHz": 52.4}}}, "ground_state": {"method": "r²SCAN+rVV10", "program": "dft", "energy_above_hull_meV_per_atom": 0, "magnetic_order": "ferrimagnetic"}, "notes_on_the_results": {"notes": ["By Löwdin's projections, Br5's p orbital along the axis of Vzz holds 1.95 electrons, and the two across it 1.85 each on average; Br6's p orbital along the axis of Vzz holds 1.92 electrons, and the two across it 1.85 each on average; Br7's p orbital along the axis of Vzz holds 1.94 electrons, and the two across it 1.84 each on average. These counts move charge from anions to cations, so they compare only between sites with like neighbours, and to about 0.03 electron. In our tests an imbalance of under 0.2 electron followed the gradient poorly.", "Where the asymmetry is near 1, Vzz's sign and axis say little.", "The remaining notes are on the crystal's structure and ground state.", "The crystal's relaxation moved far from the starting structure.", "Its opposed Mn moments are equal, as in an antiferromagnet, and it counts as ferrimagnetic only because no symmetry relates their sites."]}, "run_times": {"this_property": ["r²SCAN+rVV10 single point with electric field gradients (48 atoms, 64 k-points, spin-polarised): 4.1 min on 16 vCPUs (Intel Xeon).", "r²SCAN+rVV10 single point (48 atoms, 64 k-points, spin-polarised): 6.5 min on 16 vCPUs (Intel Xeon).", "Together these used 2.8 vCPU-hours."]}}